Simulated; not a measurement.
{"material": "amorphous B₀.₈Ba₀.₂O₁.₄ on monolayer WSe₂", "family": "amorphous insulators on monolayer channels", "design": {"channel": "WSe2", "host": "B", "guest": "Ba", "share": 0.2, "nitrogen": 0}, "what": "one cell of amorphous B₀.₈Ba₀.₂O₁.₄", "formula": "Ba10B40O70", "method": "Quenched from the melt with the learned potential PET-MAD, which also gave the vibrations, and relaxed with its cell in r²SCAN (our DFT code). The gap with vibrations is from one snapshot, so its difference from the gap at rest is noisy. A gap is at Γ. It passes over one filled level for every 20 anions, and up to as many empty ones that are spread over fewer than ten atoms. The optical permittivity is from r²SCAN in VASP.", "check_against_measurements": {"summary": "This method failed its check, against 20 barriers for holes by photoemission on MoS₂ and WS₂ of one or more layers. A change of insulator was 1.31 eV off (root mean square), where 0.5 was allowed and predicting no change gives 1.28. The values were 1.0 eV off, and the worst, one each of TiO₂ and ZnO, 2.5 eV. Three changes of channel on silica were 0.95 eV off, against 0.57. Six conduction edges by internal photoemission were from 0.4 eV too low to 1.4 eV too high. These figures are from before hydrogen was tethered to the anions in the melt. The channel's gap, which the barrier for electrons subtracts, is unchecked, as are the density, the permittivity and the bonds.", "properties": {}}, "caveats": ["By our own rule, a cell is partly crystallised if its cations' strongest Bragg peak is over half a perfect crystal's. Glassy ones have 0.15 to 0.4 of it, and some lie between.", "The hybrid's gaps of these glasses can miss those of real films by about 2 eV either way. Silica's is 9.9 eV against a measured 8.9 (Afanas'ev and Stesmans, 2000)."], "quench_ps": 14.4, "partly_crystallised": false, "density_g_cm3": 2.585, "optical_permittivity_zz": 2.192, "gap_ev": {"r2scan": 4.875, "hse06": 5.863, "dielectric_dependent_pbe0": 8.564, "dielectric_dependent_pbe0_with_vibrations": 8.16}, "cations": {"B": {"anions_around": 2.975, "median_bond_angstrom": 1.375}, "Ba": {"anions_around": 6.8, "median_bond_angstrom": 2.781}}, "largest_force_left_ev_angstrom": 0.027, "structure_from_learned_potential": {"lattice_angstrom": [[12.366, 0.0, 0.0], [0.0, 12.366, 0.0], [0.0, 0.0, 12.366]], "sites_fractional": [["Ba", 0.7564, 0.4642, 0.5919], ["B", 0.9938, 0.4151, 0.9636], ["B", 0.454, 0.5713, 0.9615], ["B", 0.9179, 0.8485, 0.0033], ["Ba", 0.4302, 0.4117, 0.5125], ["O", 0.1711, 0.4356, 0.7615], ["O", 0.8164, 0.6669, 0.4113], ["O", 0.4968, 0.7632, 0.6457], ["O", 0.1852, 0.8564, 0.163], ["B", 0.5178, 0.6504, 0.6477], ["O", 0.553, 0.3056, 0.3285], ["B", 0.7813, 0.058, 0.672], ["O", 0.1837, 0.5391, 0.0673], ["O", 0.4978, 0.9243, 0.543], ["B", 0.8888, 0.7392, 0.169], ["B", 0.2472, 0.3534, 0.1752], ["O", 0.0982, 0.9799, 0.4657], ["B", 0.5607, 0.7215, 0.0513], ["O", 0.0402, 0.933, 0.2779], ["B", 0.2863, 0.8284, 0.1699], ["O", 0.9708, 0.9595, 0.6109], ["O", 0.9489, 0.0934, 0.4704], ["O", 0.2063, 0.3094, 0.6186], ["O", 0.0197, 0.1685, 0.1991], ["O", 0.0005, 0.7092, 0.433], ["O", 0.9299, 0.3089, 0.2827], ["B", 0.4532, 0.8251, 0.5674], ["O", 0.3624, 0.577, 0.0228], ["B", 0.4192, 0.7663, 0.1637], ["O", 0.5269, 0.6563, 0.9721], ["O", 0.8064, 0.8733, 0.007], ["O", 0.2015, 0.999, 0.3011], ["B", 0.8951, 0.3704, 0.8032], ["O", 0.3565, 0.8083, 0.0797], ["O", 0.8663, 0.2437, 0.1106], ["O", 0.0141, 0.6329, 0.8383], ["O", 0.7245, 0.9675, 0.6644], ["O", 0.8767, 0.3782, 0.4485], ["B", 0.2501, 0.5515, 0.3931], ["B", 0.1061, 0.4631, 0.0995], ["O", 0.9848, 0.8811, 0.9292], ["Ba", 0.6173, 0.6634, 0.3693], ["Ba", 0.1111, 0.3287, 0.416], ["B", 0.004, 0.0094, 0.5228], ["B", 0.3443, 0.2206, 0.302], ["Ba", 0.1379, 0.7416, 0.9596], ["B", 0.5387, 0.2024, 0.2889], ["B", 0.7589, 0.1231, 0.8566], ["B", 0.5961, 0.9342, 0.4839], ["O", 0.9327, 0.6909, 0.2553], ["O", 0.7758, 0.751, 0.155], ["O", 0.5471, 0.4182, 0.7281], ["O", 0.3262, 0.6303, 0.4287], ["B", 0.1753, 0.2218, 0.6849], ["O", 0.628, 0.4572, 0.4104], ["O", 0.3226, 0.4135, 0.1172], ["B", 0.2897, 0.7238, 0.4743], ["B", 0.1075, 0.9718, 0.3564], ["O", 0.4872, 0.6053, 0.7453], ["O", 0.5169, 0.7184, 0.1564], ["O", 0.9908, 0.3657, 0.7506], ["O", 0.3592, 0.8017, 0.513], ["B", 0.1342, 0.9556, 0.2065], ["B", 0.9357, 0.2416, 0.1973], ["O", 0.2122, 0.893, 0.8266], ["B", 0.5062, 0.5008, 0.7807], ["B", 0.6727, 0.0941, 0.3781], ["O", 0.2796, 0.4555, 0.3599], ["O", 0.0858, 0.3746, 0.9221], ["O", 0.3557, 0.7884, 0.2531], ["O", 0.7984, 0.1277, 0.5859], ["Ba", 0.589, 0.9203, 0.8044], ["O", 0.0025, 0.4688, 0.0633], ["Ba", 0.041, 0.0429, 0.8003], ["O", 0.743, 0.3384, 0.3082], ["B", 0.8848, 0.1781, 0.0228], ["B", 0.0393, 0.1018, 0.1127], ["O", 0.8264, 0.0921, 0.7723], ["Ba", 0.8279, 0.8016, 0.5879], ["Ba", 0.3077, 0.0414, 0.5085], ["O", 0.953, 0.7764, 0.0863], ["O", 0.6546, 0.849, 0.4569], ["B", 0.6452, 0.3697, 0.3501], ["O", 0.7797, 0.1161, 0.3931], ["B", 0.2155, 0.4191, 0.6624], ["B", 0.0969, 0.3569, 0.8052], ["O", 0.4373, 0.1735, 0.258], ["B", 0.741, 0.8087, 0.0662], ["O", 0.6108, 0.0405, 0.4522], ["B", 0.9569, 0.6168, 0.7564], ["O", 0.3225, 0.2218, 0.407], ["O", 0.383, 0.9607, 0.7399], ["O", 0.1134, 0.0233, 0.1155], ["O", 0.7988, 0.3516, 0.7576], ["B", 0.2974, 0.9277, 0.783], ["O", 0.2673, 0.4896, 0.6014], ["O", 0.7151, 0.5623, 0.8675], ["B", 0.8405, 0.1123, 0.4861], ["O", 0.1388, 0.3828, 0.1683], ["O", 0.1816, 0.1199, 0.6482], ["O", 0.7145, 0.7448, 0.7775], ["O", 0.5644, 0.6009, 0.5655], ["B", 0.2904, 0.5063, 0.0681], ["O", 0.182, 0.7495, 0.4763], ["O", 0.8951, 0.4014, 0.9154], ["B", 0.1061, 0.6801, 0.4328], ["O", 0.8967, 0.6101, 0.6743], ["O", 0.2687, 0.262, 0.2286], ["B", 0.9115, 0.6846, 0.3666], ["O", 0.8103, 0.1765, 0.9438], ["O", 0.1355, 0.2442, 0.7865], ["O", 0.6363, 0.7979, 0.029], ["B", 0.7151, 0.6533, 0.8236], ["O", 0.9774, 0.1155, 0.0189], ["Ba", 0.6649, 0.3517, 0.9011], ["B", 0.8462, 0.346, 0.3518], ["O", 0.6231, 0.131, 0.286], ["O", 0.4759, 0.4889, 0.8935], ["O", 0.1398, 0.5822, 0.3923], ["O", 0.6527, 0.115, 0.8573]]}, "structure_after_r2scan": {"lattice_angstrom": [[12.329, -0.226, -0.361], [-0.226, 12.712, 0.169], [-0.361, 0.169, 12.007]], "sites_fractional": [["Ba", 0.7745, 0.4859, 0.575], ["B", 0.9901, 0.422, 0.9532], ["B", 0.4525, 0.5611, 0.9627], ["B", 0.9121, 0.8387, 0.9975], ["Ba", 0.4336, 0.4188, 0.5089], ["O", 0.1675, 0.4281, 0.753], ["O", 0.8073, 0.671, 0.4177], ["O", 0.4969, 0.7565, 0.6441], ["O", 0.2055, 0.8793, 0.1711], ["B", 0.5119, 0.6463, 0.6452], ["O", 0.5523, 0.3153, 0.3269], ["B", 0.7997, 0.0612, 0.6591], ["O", 0.1856, 0.5386, 0.0704], ["O", 0.5049, 0.9279, 0.5626], ["B", 0.8788, 0.7311, 0.1676], ["B", 0.2368, 0.3532, 0.1801], ["O", 0.1057, 0.9919, 0.4801], ["B", 0.5568, 0.7171, 0.0446], ["O", 0.0584, 0.9225, 0.2899], ["B", 0.3032, 0.8453, 0.1734], ["O", 0.9974, 0.9437, 0.6353], ["O", 0.9153, 0.9865, 0.4555], ["O", 0.2153, 0.2933, 0.6316], ["O", 0.0073, 0.1532, 0.2171], ["O", 0.9968, 0.6931, 0.4424], ["O", 0.9249, 0.2886, 0.3004], ["B", 0.4528, 0.8304, 0.5756], ["O", 0.3665, 0.5671, 0.0279], ["B", 0.4265, 0.7744, 0.161], ["O", 0.5312, 0.6425, 0.971], ["O", 0.8021, 0.8671, 0.9961], ["O", 0.2089, 0.0157, 0.3164], ["B", 0.8908, 0.3657, 0.7868], ["O", 0.3485, 0.8005, 0.0779], ["O", 0.8655, 0.2418, 0.1131], ["O", 0.0359, 0.6188, 0.8483], ["O", 0.74, 0.9721, 0.659], ["O", 0.8988, 0.4184, 0.4277], ["B", 0.2562, 0.5759, 0.3826], ["B", 0.1028, 0.466, 0.097], ["O", 0.98, 0.8697, 0.9236], ["Ba", 0.6055, 0.6748, 0.3691], ["Ba", 0.1171, 0.3675, 0.4186], ["B", 0.0066, 0.974, 0.5312], ["B", 0.342, 0.2316, 0.3159], ["Ba", 0.1386, 0.7449, 0.9758], ["B", 0.5313, 0.2148, 0.29], ["B", 0.7674, 0.1357, 0.8369], ["B", 0.5896, 0.9386, 0.4861], ["O", 0.9214, 0.6819, 0.2589], ["O", 0.7666, 0.746, 0.1483], ["O", 0.5143, 0.412, 0.7221], ["O", 0.3275, 0.6553, 0.4306], ["B", 0.1897, 0.2152, 0.712], ["O", 0.634, 0.469, 0.397], ["O", 0.3135, 0.4046, 0.1169], ["B", 0.2859, 0.7407, 0.4777], ["B", 0.1187, 0.9765, 0.3696], ["O", 0.4667, 0.5959, 0.7356], ["O", 0.5159, 0.7192, 0.1509], ["O", 0.9872, 0.3508, 0.7423], ["O", 0.3522, 0.8205, 0.5205], ["B", 0.1454, 0.9636, 0.219], ["B", 0.9292, 0.2286, 0.2104], ["O", 0.2208, 0.9042, 0.8565], ["B", 0.4847, 0.494, 0.7759], ["B", 0.6592, 0.0868, 0.3653], ["O", 0.2915, 0.4899, 0.3421], ["O", 0.0822, 0.3802, 0.9216], ["O", 0.3883, 0.8203, 0.2539], ["O", 0.8285, 0.1119, 0.5604], ["Ba", 0.6021, 0.9243, 0.7981], ["O", 0.9991, 0.4753, 0.054], ["Ba", 0.0519, 0.0425, 0.8216], ["O", 0.7442, 0.3371, 0.3205], ["B", 0.8822, 0.182, 0.0221], ["B", 0.0299, 0.0977, 0.1255], ["O", 0.8397, 0.1083, 0.7593], ["Ba", 0.83, 0.8063, 0.5925], ["Ba", 0.3188, 0.0587, 0.5372], ["O", 0.9447, 0.7674, 0.0856], ["O", 0.6433, 0.8573, 0.4559], ["B", 0.6479, 0.378, 0.3486], ["O", 0.7685, 0.0744, 0.3712], ["B", 0.2104, 0.4035, 0.6562], ["B", 0.0944, 0.3522, 0.805], ["O", 0.4258, 0.1867, 0.2626], ["B", 0.7338, 0.8056, 0.0557], ["O", 0.5928, 0.0413, 0.4422], ["B", 0.9726, 0.6183, 0.7633], ["O", 0.3394, 0.237, 0.4258], ["O", 0.3871, 0.9499, 0.7511], ["O", 0.1085, 0.0279, 0.1255], ["O", 0.7932, 0.3491, 0.7341], ["B", 0.3029, 0.9299, 0.8032], ["O", 0.2433, 0.4685, 0.5748], ["O", 0.7024, 0.5517, 0.8289], ["B", 0.8358, 0.057, 0.4642], ["O", 0.1298, 0.3848, 0.17], ["O", 0.212, 0.1144, 0.6968], ["O", 0.7155, 0.7448, 0.7775], ["O", 0.5667, 0.6028, 0.5679], ["B", 0.2892, 0.5005, 0.0708], ["O", 0.1766, 0.7539, 0.479], ["O", 0.8915, 0.4081, 0.8967], ["B", 0.104, 0.6804, 0.4315], ["O", 0.9068, 0.6231, 0.679], ["O", 0.2545, 0.2705, 0.249], ["B", 0.9029, 0.6782, 0.373], ["O", 0.8132, 0.1899, 0.9318], ["O", 0.1364, 0.2444, 0.8034], ["O", 0.6264, 0.799, 0.0168], ["B", 0.7091, 0.648, 0.8052], ["O", 0.9679, 0.1147, 0.0258], ["Ba", 0.6591, 0.3469, 0.8806], ["B", 0.8534, 0.3548, 0.3521], ["O", 0.6136, 0.1468, 0.2804], ["O", 0.4655, 0.4821, 0.8928], ["O", 0.1434, 0.5959, 0.3795], ["O", 0.6609, 0.1216, 0.829]]}, "run_times": ["r²SCAN and HSE06 on the channel in our DFT code, 2 runs (3 to 12 atoms): 24 to 45 s each on 16 vCPUs (AMD EPYC, Intel Xeon).", "melt, quench and vibrations of the glass with PET-MAD, 6 runs (120 atoms): 1,248 to 2,331 s each on 4 vCPUs (AMD EPYC, Intel Xeon).", "r²SCAN relaxation of the glass in our DFT code, 6 runs (120 atoms): 449 to 1,392 s each on 16 vCPUs (AMD EPYC, Intel Xeon).", "levels of the glass in our DFT code, once with HSE06 and twice with dielectric-dependent PBE0, 6 runs (120 atoms): 232 to 1,377 s each on 16 vCPUs (AMD EPYC, Intel Xeon).", "melt and quench of the film with PET-MAD, 16 runs (156 atoms): 1,257 to 3,129 s each on 4 vCPUs (AMD EPYC, Intel Xeon).", "relaxation of the sheet on the film with PET-MAD and D3, 16 runs (192 atoms): 306 to 1,503 s each on 4 vCPUs (AMD EPYC, Intel Xeon).", "r²SCAN+rVV10 relaxation of the stack in our DFT code, 16 runs (192 atoms): 70 to 248 s each on 16 vCPUs (AMD EPYC, Intel Xeon)."]}